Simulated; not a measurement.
{"series": "Ni in place of Ru at the interfaces of RuAl (CsCl type)", "what_changes": "the other material or the faces that meet", "about": "These values are gathered from the members' own records, and the series may have further members that aren't given here. A pair of members is compared in the methods that have both. The methods disagree on it if two put it in opposite orders, each by more than any stated margin, and it's otherwise too close to tell if one is within that margin. Signs are counted likewise. A percentage is null where the mean size is within the margin. Agreement between methods doesn't show that they're right.", "quantities": [{"quantity": "segregation energy, in eV: the guest's lowest form at the interface less its lowest in the bulk, so negative where it's bound", "methods_and_checks": ["r²SCAN relaxations, from a learned potential's search, with the other methods as single points on those structures, scaled to their own lattices. They're at 0 K, with one guest in a small periodic cell. A guest is kept to its named sort of site, in the bulk too, though it may prefer another. In our tests on 6 cases at interfaces, twice the area moved the lowest segregation energy by 0.04 eV on average (8% of the mean size, and at most 0.11 eV), and the change in the work of separation by 0.07 eV on average (8% of the mean size, and at most 0.18 eV). Harder searches on other potentials found a form over 0.05 eV lower, in the bulk or at the interface, in none of 20 random cases, and on the faces in 4 of 20. None of those tests had a compound wire or SiO2. Too few measurements could be compared to pass or fail our segregation energies at interfaces. Against the only one, a loosely measured enthalpy at Al's interface with Al₂O₃, r²SCAN bound the guest too weakly, by 57% of the measured size."], "members": [{"member": "coincidence interface of RuAl(110) with N-terminated TiN(111)", "r²SCAN": -0.4, "PBEsol": -0.41, "RPBE": -0.39}, {"member": "coincidence interface of RuAl(110) with Si-terminated 3C-SiC(111)", "r²SCAN": -0.19, "PBEsol": -0.24, "RPBE": -0.18}, {"member": "coincidence interface of RuAl(110) with Ti-terminated TiN(111)", "r²SCAN": -0.02, "PBEsol": -0.04, "RPBE": -0.02}, {"member": "coincidence interface of RuAl(110) with Ta-terminated WC-type TaN(0001)", "r²SCAN": 0.03, "PBEsol": 0.0, "RPBE": 0.02}, {"member": "metastable form of the coincidence interface of RuAl(110) with O-terminated α-quartz SiO2(0001)", "note": "The clean interface is only metastable. In r²SCAN and RPBE, at the interface, the cell without the guest is magnetic, which may be an artefact. The clean interface already has Ru on sites of the crystal's Al (0.5 to 2.6 Å from the plane). Sites here are named by their atoms in the clean cell. So a guest or vacancy in such an atom's place is really on the other sublattice, and its binding includes that antisite's removal, while the other element in its place restores the crystal's order.", "r²SCAN": -0.79, "PBEsol": -0.38, "RPBE": -0.48}, {"member": "coincidence interface of RuAl(110) with O-terminated α-quartz SiO2(0001)", "note": "In r²SCAN and RPBE, at the interface, the cell without the guest is magnetic, which may be an artefact. The clean interface already has Ru on sites of the crystal's Al (2.4 to 2.6 Å from the plane). Sites here are named by their atoms in the clean cell. So a guest or vacancy in such an atom's place is really on the other sublattice, and its binding includes that antisite's removal, while the other element in its place restores the crystal's order.", "r²SCAN": -0.66, "PBEsol": -0.72, "RPBE": -0.66}], "agreement": {"margin": 0.05, "all methods": {"on_each_member's_sign": {"agree": 4, "disagree": 0, "too_close_to_tell": 2}, "on_each_pair's_order": {"agree": 12, "disagree": 1, "too_close_to_tell": 2}}, "PBEsol against r²SCAN": {"on_each_member's_sign": {"agree": 4, "disagree": 0, "too_close_to_tell": 2}, "on_each_pair's_order": {"agree": 12, "disagree": 1, "too_close_to_tell": 2}, "mean_difference": 0.04, "mean_absolute_difference_as_percent_of_the_mean_size": 27.8, "mean_absolute_difference_in_changes_between_members_as_percent_of_their_mean_size": 39.8}, "RPBE against r²SCAN": {"on_each_member's_sign": {"agree": 4, "disagree": 0, "too_close_to_tell": 2}, "on_each_pair's_order": {"agree": 13, "disagree": 1, "too_close_to_tell": 1}, "mean_difference": 0.0533, "mean_absolute_difference_as_percent_of_the_mean_size": 16.3, "mean_absolute_difference_in_changes_between_members_as_percent_of_their_mean_size": 26.3}}}]}